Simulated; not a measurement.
{"formula": "BaMg5", "space_group": "F-43m", "property": "electric field gradients and quadrupole couplings", "method": {"name": "r²SCAN", "program": "dft", "known_error": "In our tests on 74 crystals, 83 quadrupole couplings of various elements lay typically 10% from the measured ones, and within 25% four times in five, though small ones can be far off."}, "notes": ["The gradients are for atoms at rest. Vzz is the tensor's principal value of largest size. A coupling is the size of eQVzz/h, for the isotope's tabulated quadrupole moment Q (Stone, IAEA, INDC(NDS)-0833, 2021). A site's number counts its element's sites in the structure's order."], "values": {"sites": {"Ba": {"Vzz_1e21_V_per_m2": 0.0}, "Mg1": {"Vzz_1e21_V_per_m2": 0.0}, "Mg2": {"Vzz_1e21_V_per_m2": -0.68, "asymmetry": 0.0, "Vzz_axis": "along ⟨111⟩", "isotope": "25Mg", "quadrupole_coupling_size_MHz": 3.25, "highest_NQR_line_MHz": 0.975}}}, "structure": {"cell": {"a": 8.824}, "sites": [["Ba", "4a", 0, 0, 0], ["Mg", "4c", 0.25, 0.25, 0.25], ["Mg", "16e", 0.6243, 0.6243, 0.6243]], "relaxed_in": "r²SCAN", "starting_structure": "a calculated one from the Alexandria database"}, "ground_state": {"method": "r²SCAN", "program": "dft", "energy_above_hull_meV_per_atom": 88, "magnetic_order": "none"}, "notes_on_the_results": {"notes": ["The remaining notes are on the crystal's structure and ground state.", "Another structure of this formula, one built by analogy with a form of SrMg₅, in space group P6/mmm, lies 80 meV per atom below the crystal."]}, "run_times": {"this_property": ["r²SCAN single point with electric field gradients, 2 runs (6 atoms): 14 s (10×10×10 k-mesh) and 34 s (13×13×13 k-mesh) on 4 vCPUs (Intel Xeon)."]}}